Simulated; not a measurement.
{"formula": "CaTm2S4", "space_group": "Pnma", "property": "electric field gradients and quadrupole couplings", "method": {"name": "r²SCAN", "program": "our DFT code", "known_error": "In our tests on 74 crystals, 83 quadrupole couplings of various elements lay typically 10% from the measured ones, and within 25% four times in five, though small ones can be far off."}, "notes": ["The gradients are for atoms at rest. Vzz is the tensor's principal value of largest size. A coupling is the size of eQVzz/h, for the isotope's tabulated quadrupole moment Q (Stone, IAEA, INDC(NDS)-0833, 2021). A site's number counts its element's sites in the structure's order.", "Any hyperfine field from the 4f moments of Tm is left out.", "The remaining notes are on the crystal's structure and ground state.", "Tm is calculated as trivalent, with its 4f electrons held in the core, so their moment and levels are left out. Its PAW file is pslibrary's, regenerated with an added f projector that was set by agreement with VASP.", "Tm's empty 4f level may really lie below the conduction band, and narrow the gap.", "The gap in r²SCAN is typically 20 to 30% too narrow, by our tests."], "caution": "Some of these results are doubtful; see the notes after them.", "values": {"sites": {"Ca": {"Vzz_1e21_V_per_m2": -0.69, "asymmetry": 0.71, "isotope": "43Ca", "quadrupole_coupling_size_MHz": 0.677, "highest_NQR_line_MHz": 0.137}, "Tm1": {"Vzz_1e21_V_per_m2": null}, "Tm2": {"Vzz_1e21_V_per_m2": null}, "S1": {"Vzz_1e21_V_per_m2": -1.33, "asymmetry": 0.55, "Vzz_axis": "towards a neighbouring Ca", "isotope": "33S", "quadrupole_coupling_size_MHz": 2.23, "highest_NQR_line_MHz": 1.17}, "S2": {"Vzz_1e21_V_per_m2": -1.75, "asymmetry": 0.07, "Vzz_axis": "towards a neighbouring Tm", "isotope": "33S", "quadrupole_coupling_size_MHz": 2.94, "highest_NQR_line_MHz": 1.47}, "S3": {"Vzz_1e21_V_per_m2": 1.01, "asymmetry": 0.34, "Vzz_axis": "along b", "isotope": "33S", "quadrupole_coupling_size_MHz": 1.7, "highest_NQR_line_MHz": 0.867}, "S4": {"Vzz_1e21_V_per_m2": -1.85, "asymmetry": 0.39, "Vzz_axis": "along b", "isotope": "33S", "quadrupole_coupling_size_MHz": 3.11, "highest_NQR_line_MHz": 1.59}}}, "structure": {"cell": {"a": 12.822, "b": 3.846, "c": 12.989}, "sites": [["Ca", "4c", 0.1308, 0.25, 0.0833], ["Tm", "4c", 0.3528, 0.25, 0.2977], ["Tm", "4c", 0.393, 0.25, 0.9172], ["S", "4c", 0.0308, 0.25, 0.8815], ["S", "4c", 0.242, 0.25, 0.4737], ["S", "4c", 0.2827, 0.25, 0.7384], ["S", "4c", 0.4662, 0.25, 0.118]], "relaxed_in": "r²SCAN", "starting_structure": "a calculated one from the Materials Project"}, "ground_state": {"method": "r²SCAN", "program": "our DFT code", "energy_above_hull_meV_per_atom": 0, "magnetic_order_without_4f_moments": "none"}, "notes_on_the_results": {"notes": ["In 10²¹ V/m², Vzz comes out as +4.03 (asymmetry 0.65) at Tm1 and +7.72 (asymmetry 0.16) at Tm2. That isn't given as a value, since the 4f electrons are frozen as a round shell, which leaves out their own gradient.", "By Löwdin's projections, S1's p orbital along the axis of Vzz holds 1.66 electrons, and the two across it 1.61 each on average; S2's p orbital along the axis of Vzz holds 1.63 electrons, and the two across it 1.60 each on average; S4's p orbital along the axis of Vzz holds 1.63 electrons, and the two across it 1.60 each on average. These counts move charge from anions to cations, so they compare only between sites with like neighbours, and to about 0.03 electron. In our tests an imbalance of under 0.2 electron followed the gradient poorly."]}, "run_times": {"this_property": ["Our DFT code, r²SCAN single point with electric field gradients (28 atoms, 56 k-points): 13 s on 16 vCPUs (AMD EPYC).", "Our DFT code, r²SCAN single point (28 atoms, 56 k-points): 18 s on 16 vCPUs (AMD EPYC).", "Together these used 8.3 vCPU-minutes."]}}